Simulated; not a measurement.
{"formula": "Sc6CS5", "space_group": "C2/m", "property": "electric field gradients and quadrupole couplings", "method": {"name": "r²SCAN", "program": "dft", "known_error": "In our tests on 74 crystals, 83 quadrupole couplings of various elements lay typically 10% from the measured ones, and within 25% four times in five, though small ones can be far off."}, "notes": ["The gradients are for atoms at rest. Vzz is the tensor's principal value of largest size. A coupling is the size of eQVzz/h, for the isotope's tabulated quadrupole moment Q (Stone, IAEA, INDC(NDS)-0833, 2021). A site's number counts its element's sites in the structure's order."], "caution": "Some of these results are doubtful; see the notes after them.", "structure": {"cell": {"a": 6.299, "b": 10.903, "c": 6.297, "beta": 109.45}, "sites": [["Sc", "4i", 0.2239, 0, 0.7721], ["Sc", "8j", 0.2254, 0.1501, 0.2264], ["C", "2a", 0, 0, 0], ["S", "2d", 0, 0.5, 0.5], ["S", "4g", 0, 0.3337, 0], ["S", "4h", 0, 0.1717, 0.5]], "relaxed_in": "r²SCAN", "starting_structure": "a calculated one from the Alexandria database"}, "values": {"sites": {"Sc1": {"Vzz_1e21_V_per_m2": -1.9, "asymmetry": 0.16, "Vzz_axis": "towards a neighbouring C", "isotope": "45Sc", "quadrupole_coupling_size_MHz": 10.1, "highest_NQR_line_MHz": 2.16}, "Sc2": {"Vzz_1e21_V_per_m2": -1.92, "asymmetry": 0.1, "Vzz_axis": "towards a neighbouring C", "isotope": "45Sc", "quadrupole_coupling_size_MHz": 10.2, "highest_NQR_line_MHz": 2.19}, "C": {"Vzz_1e21_V_per_m2": 0.02}, "S1": {"Vzz_1e21_V_per_m2": -1.96, "asymmetry": 0.94, "isotope": "33S", "quadrupole_coupling_size_MHz": 3.29, "highest_NQR_line_MHz": 1.87}, "S2": {"Vzz_1e21_V_per_m2": -0.96, "asymmetry": 0.04, "isotope": "33S", "quadrupole_coupling_size_MHz": 1.6, "highest_NQR_line_MHz": 0.802}, "S3": {"Vzz_1e21_V_per_m2": -1.27, "asymmetry": 0.08, "isotope": "33S", "quadrupole_coupling_size_MHz": 2.12, "highest_NQR_line_MHz": 1.06}}}, "ground_state": {"method": "r²SCAN", "program": "dft", "energy_above_hull_meV_per_atom": 0, "magnetic_order": "none"}, "notes_on_the_results": {"notes": ["At C, S1, S2 and S3, a coarser mesh of k-points may change the gradient by up to a quarter, or by 0.04 × 10²¹ V/m² where it is small.", "At C the asymmetry comes out as 0.31. Only Vzz is given as a value, and it shows only that the gradient is near zero, since in a metal so small a one may be mostly the k-mesh's noise.", "Where the asymmetry is near 1, Vzz's sign and axis say little."]}, "run_times": {"this_property": ["r²SCAN single point with electric field gradients, 2 runs (12 atoms): 9 s (8×8×8 k-mesh) and 17 s (10×10×10 k-mesh) on 16 vCPUs (AMD EPYC)."]}}